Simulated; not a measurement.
{"formula": "Sc10Sb3As3", "space_group": "P-62m", "property": "magnetic ground state among collinear orders", "method": {"name": "r²SCAN", "program": "dft", "known_error": "On metals with no moment on V to Ni or in an f shell in our tests, it told rightly whether a magnet has a net moment or is an antiferromagnet in 4 of 7, gave moments to 7 of 18 that have no magnetic order, and made weak magnets' moments several times too large. Its competing phases and elements may have used any of our builds. Put on one zero, their energies agreed within 0.13 meV per atom in nine of ten, but about one magnetic run in fifty ended in another state."}, "notes": ["The moments are spins alone, and a site's is that within a sphere whose radius is about 0.4 of its atom's shortest bond.", "A label such as Sc1 counts that element's sites, in the structure's order.", "The values with spin–orbit coupling rest on a further run, with no atom moved and the spins started along c. All the others leave it out.", "The polarisation is averaged over about 0.1 eV.", "r²SCAN can give a metal moments that are too large, or that the real one lacks, and can choose the wrong order."], "caution": "Some of these results are doubtful; see the notes after them.", "structure": {"cell": {"a": 8.216, "c": 5.798}, "sites": [["Sc", "3f", 0.2469, 0, 0], ["Sc", "3g", 0.7529, 0, 0.5], ["Sc", "4h", "1/3", "2/3", 0.2579], ["Sb", "3f", 0.6106, 0, 0], ["As", "3g", 0.3803, 0, 0.5]], "relaxed_in": "r²SCAN", "starting_structure": "a calculated one from the Alexandria database"}, "values": {"magnetic_order": "ferromagnetic", "kind_of_order_is_decided_in_this_method": false, "net_moment_μB_per_formula_unit": 2.57, "magnetisation_T": 0.088, "site_moments_μB": {"Sc1": 0.06, "Sc2": 0.07, "Sc3": 0.33}, "spin_polarisation_at_fermi_level_percent": 3, "with_spin_orbit": {"sizes_of_spin_moments_μB": {"Sc": {"from": 0.07, "to": 0.31}}, "net_spin_moment_μB_per_formula_unit": 2.52}, "without_it_on_the_same_k_points": {"sizes_of_spin_moments_μB": {"Sc": {"from": 0.07, "to": 0.31}}, "net_spin_moment_μB_per_formula_unit": 2.52}, "list_of_orders": [{"order": "spins opposed in none of the Sc3–Sc3 pairs at 2.99 Å and all at 4.74 Å", "energy_meV_per_magnetic_atom": -2.0}, {"order": "spins opposed in none of the Sc3–Sc3 pairs at 2.99 Å and 1/3 at 4.74 Å", "energy_meV_per_magnetic_atom": -0.1}, {"order": "parallel spins", "energy_meV_per_magnetic_atom": 0}, {"order": "spins opposed in none of the Sc3–Sc3 pairs at 2.99 Å and 2/3 at 4.74 Å", "energy_meV_per_magnetic_atom": 0.7}]}, "ground_state": {"method": "r²SCAN", "program": "dft", "energy_above_hull_meV_per_atom": 71}, "notes_on_the_results": {"notes": ["By their coarse meshes of k-points, the list's energies can be several meV off.", "The magnetic order is undecided, since the lowest states are too close to rank with confidence. One of them has opposed spins and no net moment, and the values are for another.", "This is the lowest state found from 19 collinear starts. The list's distances and energies, per magnetic atom, are from rougher runs with fewer k-points, on the structure relaxed from parallel spins. With the two compared states relaxed and with the full k-points, the best other state lies 1.4 meV per magnetic atom higher. The list leaves out further states, from +21 up. The atoms that count as magnetic here are 2/5 of the Sc."]}}